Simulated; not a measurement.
{"formula": "RbNdSnBr6", "space_group": "P312", "property": "electric field gradients and quadrupole couplings", "method": {"name": "r²SCAN+rVV10", "program": "our DFT code", "known_error": "In our tests on 74 crystals, 83 quadrupole couplings of various elements lay typically 10% from the measured ones, and within 25% four times in five, though small ones can be far off."}, "notes": ["The gradients are for atoms at rest. Vzz is the tensor's principal value of largest size. A coupling is the size of eQVzz/h, for the isotope's tabulated quadrupole moment Q (Stone, IAEA, INDC(NDS)-0833, 2021).", "Spin–orbit coupling is left out, which can move the gradients at and beside Sn. In our tests it moved some heavy elements' by next to nothing, and Bi's in Bi₂Se₃ by over half.", "Any hyperfine field from the 4f moments of Nd is left out.", "The remaining notes are on the crystal's structure and ground state.", "Nd is calculated as trivalent, with its 4f electrons held in the core, so their moment and levels are left out. Its PAW file is pslibrary's, regenerated with an added f projector that was set by agreement with VASP.", "The gap in r²SCAN+rVV10 is usually too narrow, but the 4f levels that are left out, above all Pr's and Tb's, can really lie inside a wide gap, and make the real one narrower still.", "With spin–orbit coupling a gap in r²SCAN+rVV10 is usually too narrow, so it needn't be nearer the real one than the gap without.", "The ground state's values with spin–orbit coupling are our DFT code's without it, plus the changes that VASP finds in r²SCAN, since our DFT code can't add it with our PAW files that hold 4f electrons in the core."], "caution": "Some of these results are doubtful; see the notes after them.", "structure": {"cell": {"a": 7.636, "c": 6.969}, "sites": [["Rb", "1a", 0, 0, 0], ["Nd", "1d", "1/3", "2/3", 0.5], ["Sn", "1f", "2/3", "1/3", 0.5], ["Br", "6l", 0.0071, 0.3774, 0.2598]], "relaxed_in": "r²SCAN+rVV10", "starting_structure": "a calculated one from the Alexandria database"}, "values": {"sites": {"Rb": {"Vzz_1e21_V_per_m2": 0.57, "asymmetry": 0.0, "isotope": "87Rb", "quadrupole_coupling_size_MHz": 1.85, "highest_NQR_line_MHz": 0.925}, "Nd": {"Vzz_1e21_V_per_m2": null}, "Sn": {"Vzz_1e21_V_per_m2": 0.143, "asymmetry": 0.0}, "Br": {"Vzz_1e21_V_per_m2": -9.95, "asymmetry": 0.8, "Vzz_axis": "at 85° to its shortest bond (to Nd)", "isotope": "79Br", "quadrupole_coupling_size_MHz": 74.3, "highest_NQR_line_MHz": 41.0}}}, "ground_state": {"method": "r²SCAN+rVV10", "program": "our DFT code", "energy_above_hull_meV_per_atom": 64, "magnetic_order_without_4f_moments": "none"}, "notes_on_the_results": {"notes": ["In 10²¹ V/m², Vzz comes out as +0.06 (asymmetry 0.00) at Nd. That isn't given as a value, since the 4f electrons are frozen as a round shell, which leaves out their own gradient.", "By Löwdin's projections, Br's p orbital along the axis of Vzz holds 1.90 electrons, and the two across it 1.78 each on average. These counts move charge from anions to cations, so they compare only between sites with like neighbours, and to about 0.03 electron. In our tests an imbalance of under 0.2 electron followed the gradient poorly.", "Where the asymmetry is near 1, Vzz's sign and axis say little.", "The remaining notes are on the crystal's structure and ground state.", "The ground state's band edges weren't searched for again with spin–orbit coupling, so its gap with that may be too wide."]}, "run_times": {"this_property": ["Our DFT code, r²SCAN+rVV10 single point with electric field gradients (9 atoms, 150 k-points): 29 s on 4 vCPUs (Intel Xeon).", "Our DFT code, r²SCAN+rVV10 single point (9 atoms, 150 k-points): 48 s on 4 vCPUs (Intel Xeon).", "Together these used 5.1 vCPU-minutes."]}}